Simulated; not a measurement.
{"subject": "Segregation of N to the coincidence interface of Ru(0001) with O-terminated α-quartz SiO2(0001)", "series": ["Guests at the coincidence interface of Ru(0001) with O-terminated α-quartz SiO2(0001), in which the guest changes", "N at the interfaces of Ru (hcp), in which the other material or the faces that meet changes"], "method": "Plane-wave PAW r²SCAN, at a cutoff of 540 eV, with no spin–orbit coupling, zero-point energy or entropy. The periodic cell has 159 sites and one guest for every 0.82 nm² of the interface, 9.8 Å from its images. Its size is fixed, and its second interface, whose atoms are held, is 14.3 Å away across the Ru. The learned potential PET-MAD proposed forms at the interface from 100 starts. r²SCAN relaxed 7 of those forms, mostly the likeliest to be lowest. The perfect crystal, in a cell of 96 sites, was searched likewise. The starts had the guest both on sites and in holes, and an atom that it replaces goes to the perfect crystal. A guest beside a vacancy wasn't tried, and a large one may lie lower there. Nor was it tried on the sites of the SiO2 or inside that, where it may lie lower. Relaxations ran to 0.015 eV/Å, looser than the program's default, on 6 k-points with a Gaussian smearing of 0.25 eV. Each energy is a single point on 31 k-points, at a smearing of 0.15 eV, with a search for lower electronic states, extrapolated to no smearing. In those the program solves a few k-points and interpolates to the rest, which isn't its default, and the search's trials take a coarser mesh. The other cells' meshes are about as dense. The other methods are such single points on r²SCAN's lowest structures, scaled to their own volume of Ru: PBEsol (510 eV, lengths × 0.9954) and RPBE (510 eV, lengths × 1.0116). Neighbours are an element's atoms up to 1.25 times as far as its nearest. A segregation energy is a form's energy less that of the guest's lowest form in the perfect crystal, so a negative one means that the interface binds it. Whether the guest would dissolve or precipitate isn't tested.", "known_errors": "In our tests on 6 cases at interfaces, twice the area moved the lowest segregation energy by 0.04 eV on average (8% of the mean size, and at most 0.11 eV), and the change in the work of separation by 0.07 eV on average (8% of the mean size, and at most 0.18 eV). Harder searches on other potentials found a form over 0.05 eV lower, in the bulk or at the interface, in none of 20 random cases, and on the faces in 4 of 20. None of those tests had a compound wire or SiO2. ", "lab_check": "Too few measurements could be compared to pass or fail our segregation energies at interfaces. Against the only one, a loosely measured enthalpy at Al's interface with Al₂O₃, r²SCAN bound the guest too weakly, by 57% of the measured size.", "clean_interface": {"method": "r²SCAN", "surface_cells_of_wire_and_partner": [13, 4], "angle_between_their_shortest_lattice_vectors_deg": 13.9, "wire_strain_percent": 0, "partner_principal_strains_percent": [-0.9, -0.9], "wire_thickness_A": 14.3, "partner_thickness_A": 11.2, "wire_atoms_in_a_full_layer": 13, "wire_atoms_added_at_the_interface": 0, "wires_outer_layers": [{"atoms": 13, "spacing_from_the_partners_first_layer_A": 1.63}], "pairs_across_the_interface": {"Ru-O": {"shortest_A": 1.97, "within_2.54_A": {"pairs_per_nm2": 19.4, "mean_A": 2.16}}, "Ru-Si": {"shortest_A": 2.73, "within_3.08_A": {"pairs_per_nm2": 4.9, "mean_A": 2.97}}}, "work_of_parting_one_layer_within_the_wire_J_m2": 5.56, "bonds_that_the_partners_bare_face_formed_A": {"O-O": [1.61, 1.61, 1.61, 1.61]}, "found_by": "learned potentials' searches over translations and the number of the wire's atoms, with the lowest forms relaxed in r²SCAN. The orientation and termination were chosen, and the interface was kept sharp."}, "doubts": ["Some of these results are doubtful; see the notes after them."], "in_the_perfect_crystal": [{"form": "interstitial", "r²SCAN": {"nearest_site_of_the_clean_cell_A": 1.89, "guest_to_neighbours_A": {"Ru": [2.01, 2.01, 2.01, 2.01, 2.01, 2.01]}, "guest_Voronoi_volume_A3": 8.1, "largest_move_of_the_host_A": 0.12, "guest_Bader_charge_e": -1.13}}, {"form": "interstitial", "r²SCAN": {"nearest_site_of_the_clean_cell_A": 1.5, "guest_to_neighbours_A": {"Ru": [1.84, 1.87, 1.87, 1.87]}, "guest_Voronoi_volume_A3": 9.5, "largest_move_of_the_host_A": 0.33, "guest_Bader_charge_e": -0.99, "above_the_lowest_eV": 0.19}}], "at_the_interface": [{"form": "interstitial, 0.2 Å from the plane, towards the SiO2", "such_places_per_nm2": 1.21, "r²SCAN": {"nearest_site_of_the_clean_cell_A": 1.83, "guest_to_neighbours_A": {"Ru": [1.9, 1.9, 1.92], "O": [2.59, 2.87, 2.91, 3.19]}, "guest_Voronoi_volume_A3": 13.2, "largest_move_of_the_host_A": 1.09, "guest_Bader_charge_e": -0.83, "segregation_energy_eV": -1.93}}, {"form": "interstitial, on the plane", "such_places_per_nm2": 1.21, "r²SCAN": {"nearest_site_of_the_clean_cell_A": 1.7, "guest_to_neighbours_A": {"Ru": [1.88, 1.88, 1.93], "O": [2.56, 2.84, 2.87, 2.88, 3.17]}, "guest_Voronoi_volume_A3": 11.8, "largest_move_of_the_host_A": 0.63, "guest_Bader_charge_e": -0.84, "segregation_energy_eV": -1.71}}, {"form": "interstitial, on the plane", "such_places_per_nm2": 1.21, "r²SCAN": {"nearest_site_of_the_clean_cell_A": 1.79, "guest_to_neighbours_A": {"Ru": [1.88, 1.9, 1.93]}, "guest_Voronoi_volume_A3": 13.3, "largest_move_of_the_host_A": 0.78, "guest_Bader_charge_e": -0.86, "segregation_energy_eV": -1.71}}, {"form": "interstitial, 0.2 Å from the plane, towards the SiO2", "such_places_per_nm2": 1.21, "r²SCAN": {"nearest_site_of_the_clean_cell_A": 1.81, "guest_to_neighbours_A": {"Ru": [1.88, 1.93, 1.93], "O": [2.53, 2.81, 2.86, 2.92, 2.97, 2.99, 3.09]}, "guest_Voronoi_volume_A3": 11.8, "largest_move_of_the_host_A": 0.26, "guest_Bader_charge_e": -0.83, "segregation_energy_eV": -1.45}}, {"form": "interstitial, on the plane", "such_places_per_nm2": 1.21, "r²SCAN": {"nearest_site_of_the_clean_cell_A": 1.78, "guest_to_neighbours_A": {"Ru": [1.87, 1.91, 1.91]}, "guest_Voronoi_volume_A3": 12.4, "largest_move_of_the_host_A": 0.47, "guest_Bader_charge_e": -0.86, "segregation_energy_eV": -1.38}}, {"form": "in place of Ru, 1.7 Å from the plane", "such_places_per_nm2": 1.21, "r²SCAN": {"site_without_the_guest": {"neighbours": "2 O at a mean 2.10 Å, 9 Ru at a mean 2.71 Å and 1 Si at a mean 2.73 Å", "Voronoi_volume_A3": 12.5}, "guest_off_that_site_A": 0.99, "guest_to_neighbours_A": {"Ru": [1.91, 1.93, 1.93]}, "guest_Voronoi_volume_A3": 11.4, "largest_move_of_the_host_A": 0.74, "guest_Bader_charge_e": -0.86, "segregation_energy_eV": -0.78}}], "lowest_form": {"segregation_energy_eV": {"r²SCAN": -1.93, "PBEsol": -1.95, "RPBE": -1.83}, "agreement": "The methods agree on the sign. In r²SCAN, PBEsol and RPBE the interface binds the guest. They span 0.12 eV, or 6% of the largest."}, "cohesion": {"method": "The cell is parted between its two materials by 13 Å of vacuum, with a dipole correction, and relaxed. The change in the work of separation is the guest's energy on the faces less that in its lowest form at the interface (Rice and Wang's measure), so a positive one strengthens it and a negative one embrittles it. This is ideal brittle parting, with no plasticity, and it matters only as far as the guest gathers there. r²SCAN relaxed 5 of the potential's forms on the faces. The two materials stay joined at the cell's second interface.", "lab_check": "This sort missed its lab check, of the sign of a guest's effect on adhesion. With the guest in the lowest form that counted on either face, r²SCAN (in some cases r²SCAN+rVV10) had the right sign in 12 of 13 cases where it lowers a measured adhesion, and in 6 of 11 where it raises one (3 of 11 before we found values on oxides' faces unsound, and stopped counting them). With the guest kept on the wire's face those were 9 of 13 and 9 of 11. Most of the measurements are loose, and a bare face can be far more reactive than a real one.", "doubts": ["The bare oxygen-rich face is far more reactive than a real one, and the lowest way of pairing its oxygens wasn't searched for.", "Some of these results are doubtful; see the notes after them."], "with_the_guest_on_the_face_of_the_wire": {"form": "added, 1.0 Å beyond the outermost plane of the face of Ru", "r²SCAN": {"guest_to_neighbours_A": {"Ru": [1.91, 1.91, 1.91]}, "largest_move_of_the_host_A": 0.11, "guest_Bader_charge_e": -0.92, "change_in_work_function_eV": 0.11, "segregation_energy_eV": -3.13}, "change_in_work_of_separation_eV_per_guest": {"r²SCAN": -1.19, "PBEsol": -1.12, "RPBE": -1.21}, "at_this_coverage": {"r²SCAN": {"J_m2": -0.23, "percent_of_the_clean_work": -5.4}}, "agreement": "The methods agree on the sign. In r²SCAN, PBEsol and RPBE it lowers the work of this parting, which may not be the easiest. They span 0.09 eV, or 7% of the largest."}, "with_the_guest_on_the_face_of_the_other_material": "No value is given. That parting may be the easier one.", "notes_on_the_results": {"doubts": ["So its faces are metastable, and the value of a guest that disturbs them is unsure by up to about 3.3 eV."]}}, "structure": {"about": "The lowest form at the interface, relaxed in r²SCAN, in Å, from the guest outwards. The interface is normal to z.", "cell": [[9.465, 2.342, 0.0], [-6.761, 7.026, 0.0], [0.334, -0.033, 25.426]], "atoms": "N 0.00 0.00 0.00; Ru -0.05 1.64 -0.95; Ru 1.39 -0.81 -1.00; Ru -1.45 -0.77 -1.00; O -0.53 -0.91 2.37; O -2.65 -0.81 0.76; O 0.53 2.77 0.72; Si -1.78 -1.75 1.77; Ru -0.05 -0.04 -3.10; O 2.94 -1.05 0.64; O 2.74 1.53 0.89; Ru 2.71 1.55 -1.04; Ru -0.06 -3.25 -0.75; Ru -2.88 1.58 -0.99; O -1.41 -3.07 0.83; Si 3.02 0.18 1.71; O 1.99 -0.25 2.85; Si 0.61 -0.75 3.48; O 1.36 -3.30 0.76; O -1.28 2.49 2.71; Si -0.41 3.54 1.82; Ru 1.29 2.31 -3.06; Ru -1.42 2.30 -3.03; Ru 2.65 -0.01 -3.08; Ru 1.27 -2.38 -3.06; Ru -1.39 -2.37 -3.03; Ru -2.76 -0.01 -3.06; Ru 1.25 3.81 -1.00; Ru 3.96 -0.82 -1.08; Ru 2.58 -3.13 -1.05; Ru -4.04 -0.82 -1.00; Ru -2.67 -3.17 -0.99; Ru -1.45 3.93 -1.00; O -4.31 1.38 0.71; O -2.56 -2.21 3.10; O 0.33 0.37 4.62; O 0.80 -2.20 4.17; O 4.46 0.39 2.38; Si -2.62 2.49 3.62; O -2.94 0.98 4.08; O 0.62 4.26 2.83; O 2.00 2.43 4.15; Ru -0.07 1.53 -5.19; Ru 1.29 -0.82 -5.21; Ru -1.41 -0.81 -5.19; Ru 4.00 -2.38 -3.08; O -3.87 3.04 2.76; Ru -4.12 2.32 -3.08; Si 1.30 1.50 5.28; Si 2.03 3.94 3.56; Ru -5.42 1.49 -1.07; Si -4.97 2.48 1.73; O 5.37 -2.53 0.95; Ru 2.64 1.53 -5.21; Ru -0.07 -3.16 -5.20; Ru -2.76 1.53 -5.21; Si 0.13 -3.05 5.37; Ru 5.39 -0.03 -3.05; Ru -5.46 -0.05 -3.08; Si -3.62 0.26 5.35; O -2.47 3.38 4.96; Si 5.40 0.13 3.65; O -4.29 -1.10 4.80; O -0.51 -4.41 4.80; O -1.04 -2.20 6.08; Ru 1.30 3.87 -5.18; Ru 4.01 -0.81 -5.18; Ru -1.41 3.86 -5.18; Ru 2.63 -3.15 -5.19; O 0.30 2.37 6.20; Ru -2.76 -3.16 -5.18; Ru -4.11 -0.82 -5.19; O 2.47 0.87 6.20; O 5.07 -1.32 4.25; O -2.49 -0.05 6.45; O -6.20 1.81 2.53; Ru -0.07 -0.05 -7.31; O 1.29 -3.36 6.44; Si -1.54 -1.13 7.16; O 3.52 -1.52 6.37; Si 4.73 -2.20 5.54; Ru -5.48 1.53 -5.19; Ru 6.70 -2.37 -3.04; Ru 1.28 2.30 -7.33; Ru 2.64 -0.05 -7.32; O -4.70 1.21 6.09; O -0.32 -0.29 7.79; Ru -1.42 2.30 -7.32; Ru 1.28 -2.39 -7.33; Ru -6.84 2.33 -3.02; Ru -2.77 -0.04 -7.33; Ru -1.42 -2.39 -7.32; Si 3.17 -0.19 7.20; Si 0.05 3.54 7.26; Ru 3.99 -2.39 -7.32; Ru -4.13 2.29 -7.33; O 2.18 -0.52 8.43; O -3.26 2.85 7.67; O -2.34 -1.91 8.33; Si -4.72 2.44 7.15; O 1.48 3.99 7.86; Si 0.70 -0.21 9.02; O 4.55 0.39 7.82; Ru 5.35 -0.05 -7.32; O -0.84 3.06 8.50; Ru -5.47 -0.05 -7.33; O 6.04 -2.29 6.49; Ru 1.28 -0.83 -9.45; Ru -0.09 1.51 -9.45; Ru -1.43 -0.84 -9.46; Si -2.33 2.76 9.00; Ru 2.63 1.50 -9.46; O 0.66 1.18 9.83; Si -3.80 -1.94 9.00; Ru -2.78 1.50 -9.46; Ru -0.08 -3.18 -9.46; O -2.44 1.37 9.78; Ru 6.69 -2.39 -7.32; O 0.36 -1.38 10.13; Ru -6.83 2.29 -7.33; Ru 3.98 -0.84 -9.46; Ru 1.26 3.85 -9.48; Ru -1.42 3.84 -9.47; Ru 2.63 -3.19 -9.46; O -5.53 2.11 8.50; Ru -4.12 -0.84 -9.47; Ru -2.77 -3.18 -9.48; O -4.08 -0.66 9.94; O 2.76 2.93 10.16; O -0.80 -4.06 10.12; Ru -5.48 1.51 -9.47; O 4.09 -3.09 10.10; O 5.63 -0.90 10.00; Ru -0.08 -0.06 -11.59; Si -6.98 1.81 9.10; Ru 0.29 1.42 11.76; Ru -1.04 -0.90 11.79; Ru 1.26 2.26 -11.59; Ru 1.27 -2.42 -11.57; Ru 2.63 -0.08 -11.60; Ru -2.77 -0.08 -11.59; Ru -1.43 2.27 -11.62; Ru -1.43 -2.43 -11.62; Ru 1.56 -0.95 11.85; Ru -2.43 1.41 11.76; Ru 0.27 -3.24 11.75; Ru 2.95 1.47 11.82; Ru -2.53 -3.23 11.69; Ru -1.20 3.79 11.78; Ru -3.82 -0.86 11.83; Ru 1.62 3.76 11.78; Ru 3.96 -2.41 -11.59; Ru -4.14 2.26 -11.62; Ru 2.97 -3.25 11.78; Ru 4.36 -0.88 11.78; Ru 5.34 -0.08 -11.61; Ru -5.49 -0.08 -11.57; Ru -5.20 1.41 11.81; Ru 6.68 -2.41 -11.63; Ru -6.85 2.28 -11.61"}, "notes_on_the_results": {"doubts": ["A form that counts at the interface moves three or more of the host's atoms by over 0.6 Å in this narrow cell, so its energy may depend on the coverage. "]}, "run_times": ["relaxations with the learned potential PET-MAD, which propose the guest's sites, 3 runs (96 to 159 atoms): 95 to 1,765 s each on 16 vCPUs (AMD EPYC).", "r²SCAN relaxation, 5 runs (96 to 159 atoms): 108 to 465 s each on 8 vCPUs (AMD EPYC).", "r²SCAN single point, with a search for lower electronic states, in the DFT code, 3 runs (96 to 97 atoms): 428 to 622 s each on 16 vCPUs (AMD EPYC).", "PBEsol stresses of the perfect crystal, for its lattice, in the DFT code (2 atoms): 13 s on 16 vCPUs (AMD EPYC).", "PBEsol single point, with a search for lower electronic states, in the DFT code, 2 runs (96 to 97 atoms): 361 to 642 s each on 8 vCPUs (AMD EPYC).", "RPBE stresses of the perfect crystal, for its lattice, in the DFT code (2 atoms): 13 s on 16 vCPUs (AMD EPYC).", "RPBE single point, with a search for lower electronic states, in the DFT code, 2 runs (96 to 97 atoms): 391 to 628 s each on 8 vCPUs (AMD EPYC).", "r²SCAN relaxation, 13 runs (159 to 160 atoms): 412 to 1,198 s each on 16 vCPUs (AMD EPYC, Intel Xeon).", "r²SCAN single point, with a search for lower electronic states, in the DFT code, 13 runs (159 to 160 atoms): 52 to 176 s each on one H200.", "PBEsol single point, with a search for lower electronic states, in the DFT code, 6 runs (159 to 160 atoms): 25 to 60 s each on one H200.", "RPBE single point, with a search for lower electronic states, in the DFT code, 5 runs (159 to 160 atoms): 26 to 61 s each on one H200.", "RPBE single point, with a search for lower electronic states, in the DFT code (159 atoms): 30 s on one H100.", "r²SCAN relaxation, 10 runs (159 to 160 atoms): 20 to 78 s each on one H200."]}